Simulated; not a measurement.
{"formula": "RbScP2S7", "space_group": "C2", "property": "orbital make-up of the electronic states", "method": {"name": "r²SCAN+rVV10, with Löwdin's projections of the states", "program": "our DFT code", "known_error": "In our tests on 61 crystals, our DFT code and VASP agreed within 0.05 eV on a centre and 1 point on a share nine times in ten, but another choice of orbitals often changes a share by 10 to 60% of itself, and typically moves a centre by 0.1 eV, or by 0.3 for an early metal's d and 0.7 for a metal's p."}, "notes": ["Our DFT code projects the states on free atoms' orbitals, made orthogonal by Löwdin's method, and our own script averages over energy, so counts and shares are approximate.", "A shell's centre is the mean energy of the middle 80% of its filled states, over all its element's atoms, and its marks are the means around their 10% and 90% points. Its count includes its share of the bonds, so a formally empty shell has one too.", "Energies are from the valence-band top, and states are counted down to −17 eV. A shell may have gaps between its marks, so its centre is a mean and needn't be a level. Weight in a distant band can pull a mark far out, and the centre too.", "The shares of the highest filled and the lowest empty state are means over any states that are degenerate with them. Those within 0.3 eV can differ, since a flatter band nearby can outweigh that state.", "The rest of the states lies in shells that aren't named, such as most elements' outer s, or in no orbital, as between the atoms. Most metals' empty p shells aren't projected on, so their neighbours' counts and shares take in part of that weight.", "The d shell of Sc is wide enough to take in part of the neighbours' states, so its weight in the filled states can be too high.", "These states are calculated without spin–orbit coupling, which would split Rb 4p.", "The remaining notes are on the crystal's structure and ground state.", "The gap in r²SCAN+rVV10 is typically 20 to 30% too narrow, by our tests."], "values": {"filled_shells": {"Rb 4p": {"electrons_per_atom": 6.0, "centre_eV": -9.93, "lower_mark_eV": -10.0, "upper_mark_eV": -9.9}, "Sc 3d": {"electrons_per_atom": 1.6, "centre_eV": null, "lower_mark_eV": null, "upper_mark_eV": -0.7}, "P 3p": {"electrons_per_atom": 2.8, "centre_eV": null, "lower_mark_eV": null, "upper_mark_eV": -3.8}, "S 3p": {"electrons_per_atom": 4.6, "centre_eV": -2.15, "lower_mark_eV": -5.7, "upper_mark_eV": -0.4}}, "shares_within_0.3_eV_of_the_valence_band_top_percent": {"S 3p": 96, "Sc 3d": 2, "the rest": 2}, "shares_within_0.3_eV_of_the_conduction_band_bottom_percent": {"Sc 3d": 55, "S 3p": 21, "P 3p": 2, "the rest": 23}, "shares_of_the_highest_filled_state_percent": {"S 3p": 97, "Sc 3d": 1, "the rest": 1}, "shares_of_the_lowest_empty_state_percent": {"Sc 3d": 53, "S 3p": 19, "P 3p": 2, "the rest": 26}}, "structure": {"cell": {"a": 8.711, "b": 9.855, "c": 6.413, "beta": 98.2}, "sites": [["Rb", "2a", 0, 0, 0], ["Sc", "2b", 0, 0.6114, 0.5], ["P", "4c", 0.1961, 0.2593, 0.5892], ["S", "2b", 0, 0.1287, 0.5], ["S", "4c", 0.1337, 0.4229, 0.7455], ["S", "4c", 0.1673, 0.6393, 0.2055], ["S", "4c", 0.2018, 0.7867, 0.6704]], "relaxed_in": "r²SCAN+rVV10", "starting_structure": "a calculated one from the Open Quantum Materials Database"}, "ground_state": {"method": "r²SCAN+rVV10", "program": "our DFT code", "energy_above_hull_meV_per_atom": 0, "magnetic_order": "none"}, "notes_on_the_results": {"notes": ["Part of Sc 3d lies far down, among the s bands, which pull its lower mark down to −9.1 eV, and can pull its centre too, which comes out at −2.31 eV, so neither is given as a value.", "Part of P 3p lies far down, among the s bands, which pull its lower mark down to −12.8 eV, and can pull its centre too, which comes out at −7.49 eV, so neither is given as a value.", "The highest energy at which Rb 4p holds most of the states is −9.86 eV, and the next band begins 1.10 eV above that."]}, "run_times": {"this_property": ["Our DFT code, r²SCAN+rVV10 single point with density of states (11 atoms, 4×4×4 k-mesh, 9×9×9 k-mesh for the density of states): 58 s on 16 vCPUs (Intel Xeon)."]}}